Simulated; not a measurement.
{"formula": "SnGe", "space_group": "F-43m", "property": "optical response and colour of a metal", "method": {"name": "r²SCAN", "program": "dft", "known_error": "In our tests on 21 metals, its reflectance near 633 nm missed the measured one by 4 percentage points in the median, but by 19 to 28 in copper, TiN and AuAl₂, and in an earlier test by 38 in VN."}, "notes": ["The spectrum is that of independent particles, without local fields or spin–orbit coupling. The free electrons' damping isn't calculated, but taken as 0.1 eV. The transitions between bands are smeared by 0.1 eV, and their lifetimes, which would smooth peaks and dips, are left out.", "A reflectance is a flat surface's at normal incidence, and the colour is that of its mirror reflection in daylight. They and ε are means over polarisations. The film is free-standing and has that mean ε, and the sunlight is AM1.5G. The sphere is far smaller than the wavelength, and a value for a range is a mean over photon energy. The dip is the lowest clear local minimum from 390 to 750 nm, and its place is only rough.", "The remaining notes are on the crystal's structure and ground state.", "r²SCAN puts grey tin, the reference for Sn, about 0.1 eV per atom too far below white tin, the metal (against the real difference in Mehl et al., arXiv:2010.07168). So a metal's formation energy can be about 0.1 eV too high for each Sn atom, as our fit to measured intermetallics also finds, with a wide scatter. That changes its energy above the hull only where elemental Sn is a competing phase."], "caution": "Some of these results are doubtful; see the notes after them.", "values": {"unscreened_plasma_energy_of_free_electrons_eV": null, "lowest_plasmon_eV": null, "interband_onset_eV": null, "reflectance_percent": {"450 nm": 44, "550 nm": 41, "633 nm": 45, "650 nm": 46}, "permittivity_at_633_nm": {"ε1": 10, "ε2": 17}, "dip_in_reflectance": {"wavelength_nm": 510, "reflectance_percent": 40}, "interband_ε2": {"0.5 eV": 3.5, "0.75 eV": 4.0, "1 eV": 5.3, "1.25 eV": 9.0, "1.5 eV": 21, "2 eV": 16, "3 eV": 17, "5 eV": 12}, "colour_CIELAB": {"L*": 71, "a*": 4, "b*": -2, "C*": 4}, "sunlight_absorbed_by_an_opaque_piece_percent": 54, "daylight_through_a_10_nm_film_percent": 30, "absorption_of_a_small_sphere_in_water_um2_per_um3": {"400 to 700 nm": 8.7, "700 to 1350 nm": 2.2}, "mean_interband_ε2_from_800_to_2500_nm": 8.0}, "structure": {"cell": {"a": 6.129}, "sites": [["Sn", "4a", 0, 0, 0], ["Ge", "4c", 0.25, 0.25, 0.25]], "relaxed_in": "r²SCAN", "starting_structure": "a calculated one from the Alexandria database"}, "ground_state": {"method": "r²SCAN", "program": "dft", "energy_above_hull_meV_per_atom": 30, "magnetic_order": "none"}, "notes_on_the_results": {"notes": ["In this method it is a semimetal, whose few free carriers depend on how the Fermi level is smeared. Their plasma energy comes out about 0.2 eV, which is too rough to count as a value, and the plasmon gets none either.", "Up to 8 eV, the mean ε₂ of the transitions between bands has local peaks of 22 at 1.6 eV and 34 at 3.7 eV. It is already over 1 at 0.3 eV, the lowest energy that is looked at, so no onset is given.", "The absorption of a small sphere of it in water has no strong, clear peak between 0.5 and 5 eV, but rises to 43 μm² per μm³ by 5 eV. The sphere's plasmon needs ε₁ near −3.5 and a small ε₂.", "The remaining notes are on the crystal's structure and ground state.", "Only estimates put some other structures of this formula higher, so one may still be lower. They rest partly on a stored DFT result in the DFT code's r²SCAN+rVV10, shifted by a fit to the scale of the DFT code's r²SCAN, and partly on a structure that a learned potential relaxed, and DFT didn't.", "The ground state's bands, in r²SCAN, touch or overlap only slightly, and that functional can close a real gap."]}, "run_times": {"this_property": ["r²SCAN single point with independent-particle optics (2 atoms, 1,024 k-points, 17 empty bands): 24 s on 4 vCPUs (AMD EPYC)."]}}